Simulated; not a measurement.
{"series": "A free film of non-polar orthorhombic (Pbcn) HfO2 with (110) faces, 4 layers of cations thick, at its crystal's own lattice, with n × (H2O taken up) on each face of the cell", "what_changes": "the number n", "about": "These values are gathered from the members' own records, and the series may have further members that aren't given here. A pair of members is compared in the methods that have both. The methods disagree on it if two put it in opposite orders, each by more than any stated margin, and it's otherwise too close to tell if one is within that margin. Signs are counted likewise. A percentage is null where the mean size is within the margin. Agreement between methods doesn't show that they're right.", "quantities": [{"quantity": "the mean surface energy of its two faces, against free H2O at 0 K, in J/m²", "methods_and_checks": ["Single points, in VASP unless another code is named, on r²SCAN+rVV10 structures that the learned potential PET-MAD searched, at 0 K with static nuclei. One-shot HSE06 is HSE06's energy and levels on r²SCAN+rVV10's orbitals, without self-consistency. r²SCAN+rVV10's adsorption energies of water, with no vibrations, against 10 heats measured on oxides' powders: 39% off on average (our mark is 25%), and 10 are too large in size; the changes between them are 59% off (mark 50%), and 26 of 33 go the right way. This missed our marks. r²SCAN+rVV10's adsorption energies of water and ammonia, with no vibrations, against 6 from thermal desorption off single faces of TiO2 and MgO: 24% off on average (our mark is 25%), and 5 are too large in size; the changes between them are 40% off (mark 50%), and 6 of 6 go the right way. This met our marks. r²SCAN+rVV10's surface energies with water, against 7 measured on powders: 62% off on average (our mark is 25%), and 0 are too large in size; the changes between them are 92% off (mark 50%), and 13 of 17 go the right way. This missed our marks. A search with twice the effort, from another seed, found a lower form, by over 0.02 J/m², in 3 of 34 films with an ending or moved ions that keep their phase. The largest gain was 0.09 J/m², or 8% of their mean surface energy. The records give the forms so found, but a film with no such start may have missed as much."], "members": [{"member": "n = 2", "r²SCAN+rVV10": 0.075, "r²SCAN": -0.022, "PBEsol": -0.068, "LDA": -0.184, "one-shot HSE06": -0.009}, {"member": "n = 3", "note": "Some of its molecules are on no cation, and its levels depend on how those are turned, so they aren't compared.", "r²SCAN+rVV10": -0.255, "r²SCAN": -0.305, "PBEsol": -0.355, "LDA": -0.588, "one-shot HSE06": -0.237}], "agreement": {"margin": 0.02, "all methods": {"on_each_member's_sign": {"agree": 1, "disagree": 1}, "on_each_pair's_order": {"agree": 1, "disagree": 0}}, "r²SCAN against r²SCAN+rVV10": {"on_each_member's_sign": {"agree": 1, "disagree": 1}, "on_each_pair's_order": {"agree": 1, "disagree": 0}, "mean_difference": -0.0735, "mean_absolute_difference_as_percent_of_the_mean_size": 44.5, "mean_absolute_difference_in_changes_between_members_as_percent_of_their_mean_size": 14.2}, "PBEsol against r²SCAN+rVV10": {"on_each_member's_sign": {"agree": 1, "disagree": 1}, "on_each_pair's_order": {"agree": 1, "disagree": 0}, "mean_difference": -0.121, "mean_absolute_difference_as_percent_of_the_mean_size": 73.6, "mean_absolute_difference_in_changes_between_members_as_percent_of_their_mean_size": 13.0}, "LDA against r²SCAN+rVV10": {"on_each_member's_sign": {"agree": 1, "disagree": 1}, "on_each_pair's_order": {"agree": 1, "disagree": 0}, "mean_difference": -0.296, "mean_absolute_difference_as_percent_of_the_mean_size": 179.4, "mean_absolute_difference_in_changes_between_members_as_percent_of_their_mean_size": 22.4}, "one-shot HSE06 against r²SCAN+rVV10": {"on_each_member's_sign": {"agree": 1, "disagree": 0, "too_close_to_tell": 1}, "on_each_pair's_order": {"agree": 1, "disagree": 0}, "mean_difference": -0.033, "mean_absolute_difference_as_percent_of_the_mean_size": 30.9, "mean_absolute_difference_in_changes_between_members_as_percent_of_their_mean_size": 30.9}}}, {"quantity": "the film's energy over the compound's usual crystal, against free H2O at 0 K, in meV per cation", "methods_and_checks": ["Single points, in VASP unless another code is named, on r²SCAN+rVV10 structures that the learned potential PET-MAD searched, at 0 K with static nuclei. One-shot HSE06 is HSE06's energy and levels on r²SCAN+rVV10's orbitals, without self-consistency. r²SCAN+rVV10's adsorption energies of water, with no vibrations, against 10 heats measured on oxides' powders: 39% off on average (our mark is 25%), and 10 are too large in size; the changes between them are 59% off (mark 50%), and 26 of 33 go the right way. This missed our marks. r²SCAN+rVV10's adsorption energies of water and ammonia, with no vibrations, against 6 from thermal desorption off single faces of TiO2 and MgO: 24% off on average (our mark is 25%), and 5 are too large in size; the changes between them are 40% off (mark 50%), and 6 of 6 go the right way. This met our marks. r²SCAN+rVV10's surface energies with water, against 7 measured on powders: 62% off on average (our mark is 25%), and 0 are too large in size; the changes between them are 92% off (mark 50%), and 13 of 17 go the right way. This missed our marks. A search with twice the effort, from another seed, found a lower form, by over 0.02 J/m², in 3 of 34 films with an ending or moved ions that keep their phase. The largest gain was 0.09 J/m², or 8% of their mean surface energy. The records give the forms so found, but a film with no such start may have missed as much."], "members": [{"member": "n = 2", "r²SCAN+rVV10": 143.3, "r²SCAN": 86.1, "PBEsol": 112.2, "LDA": 128.5, "one-shot HSE06": 62.6}, {"member": "n = 3", "note": "Some of its molecules are on no cation, and its levels depend on how those are turned, so they aren't compared.", "r²SCAN+rVV10": 42.4, "r²SCAN": -0.4, "PBEsol": 24.7, "LDA": 5.2, "one-shot HSE06": -7.0}], "agreement": {"margin": 3.0, "all methods": {"on_each_member's_sign": {"agree": 1, "disagree": 1}, "on_each_pair's_order": {"agree": 1, "disagree": 0}}, "r²SCAN against r²SCAN+rVV10": {"on_each_member's_sign": {"agree": 1, "disagree": 0, "too_close_to_tell": 1}, "on_each_pair's_order": {"agree": 1, "disagree": 0}, "mean_difference": -50.0, "mean_absolute_difference_as_percent_of_the_mean_size": 53.9, "mean_absolute_difference_in_changes_between_members_as_percent_of_their_mean_size": 14.3}, "PBEsol against r²SCAN+rVV10": {"on_each_member's_sign": {"agree": 2, "disagree": 0}, "on_each_pair's_order": {"agree": 1, "disagree": 0}, "mean_difference": -24.4, "mean_absolute_difference_as_percent_of_the_mean_size": 26.3, "mean_absolute_difference_in_changes_between_members_as_percent_of_their_mean_size": 13.3}, "LDA against r²SCAN+rVV10": {"on_each_member's_sign": {"agree": 2, "disagree": 0}, "on_each_pair's_order": {"agree": 1, "disagree": 0}, "mean_difference": -26.0, "mean_absolute_difference_as_percent_of_the_mean_size": 28.0, "mean_absolute_difference_in_changes_between_members_as_percent_of_their_mean_size": 22.2}, "one-shot HSE06 against r²SCAN+rVV10": {"on_each_member's_sign": {"agree": 1, "disagree": 1}, "on_each_pair's_order": {"agree": 1, "disagree": 0}, "mean_difference": -65.1, "mean_absolute_difference_as_percent_of_the_mean_size": 70.1, "mean_absolute_difference_in_changes_between_members_as_percent_of_their_mean_size": 31.0}}}, {"quantity": "the energy of the change from the bare film, against free H2O at 0 K, in eV for each (H2O taken up)", "methods_and_checks": ["Single points, in VASP unless another code is named, on r²SCAN+rVV10 structures that the learned potential PET-MAD searched, at 0 K with static nuclei. One-shot HSE06 is HSE06's energy and levels on r²SCAN+rVV10's orbitals, without self-consistency. r²SCAN+rVV10's adsorption energies of water, with no vibrations, against 10 heats measured on oxides' powders: 39% off on average (our mark is 25%), and 10 are too large in size; the changes between them are 59% off (mark 50%), and 26 of 33 go the right way. This missed our marks. r²SCAN+rVV10's adsorption energies of water and ammonia, with no vibrations, against 6 from thermal desorption off single faces of TiO2 and MgO: 24% off on average (our mark is 25%), and 5 are too large in size; the changes between them are 40% off (mark 50%), and 6 of 6 go the right way. This met our marks. r²SCAN+rVV10's surface energies with water, against 7 measured on powders: 62% off on average (our mark is 25%), and 0 are too large in size; the changes between them are 92% off (mark 50%), and 13 of 17 go the right way. This missed our marks. A search with twice the effort, from another seed, found a lower form, by over 0.02 J/m², in 3 of 34 films with an ending or moved ions that keep their phase. The largest gain was 0.09 J/m², or 8% of their mean surface energy. The records give the forms so found, but a film with no such start may have missed as much."], "members": [{"member": "n = 2", "r²SCAN+rVV10": -2.133, "r²SCAN": -1.998, "PBEsol": -1.879, "LDA": -2.207, "one-shot HSE06": -1.814}, {"member": "n = 3", "note": "Some of its molecules are on no cation, and its levels depend on how those are turned, so they aren't compared.", "r²SCAN+rVV10": -1.691, "r²SCAN": -1.562, "PBEsol": -1.486, "LDA": -1.8, "one-shot HSE06": -1.395}], "agreement": {"margin": 0.03, "all methods": {"on_each_member's_sign": {"agree": 2, "disagree": 0}, "on_each_pair's_order": {"agree": 1, "disagree": 0}}, "r²SCAN against r²SCAN+rVV10": {"on_each_member's_sign": {"agree": 2, "disagree": 0}, "on_each_pair's_order": {"agree": 1, "disagree": 0}, "mean_difference": 0.132, "mean_absolute_difference_as_percent_of_the_mean_size": 6.9, "mean_absolute_difference_in_changes_between_members_as_percent_of_their_mean_size": 1.4}, "PBEsol against r²SCAN+rVV10": {"on_each_member's_sign": {"agree": 2, "disagree": 0}, "on_each_pair's_order": {"agree": 1, "disagree": 0}, "mean_difference": 0.23, "mean_absolute_difference_as_percent_of_the_mean_size": 12.0, "mean_absolute_difference_in_changes_between_members_as_percent_of_their_mean_size": 11.1}, "LDA against r²SCAN+rVV10": {"on_each_member's_sign": {"agree": 2, "disagree": 0}, "on_each_pair's_order": {"agree": 1, "disagree": 0}, "mean_difference": -0.0915, "mean_absolute_difference_as_percent_of_the_mean_size": 4.8, "mean_absolute_difference_in_changes_between_members_as_percent_of_their_mean_size": 7.9}, "one-shot HSE06 against r²SCAN+rVV10": {"on_each_member's_sign": {"agree": 2, "disagree": 0}, "on_each_pair's_order": {"agree": 1, "disagree": 0}, "mean_difference": 0.307, "mean_absolute_difference_as_percent_of_the_mean_size": 16.1, "mean_absolute_difference_in_changes_between_members_as_percent_of_their_mean_size": 5.2}}}, {"quantity": "the mean surface stress, in N/m", "methods_and_checks": ["Single points, in VASP unless another code is named, on r²SCAN+rVV10 structures that the learned potential PET-MAD searched, at 0 K with static nuclei. One-shot HSE06 is HSE06's energy and levels on r²SCAN+rVV10's orbitals, without self-consistency. It hasn't been checked against measurements. A search with twice the effort, from another seed, found a lower form, by over 0.02 J/m², in 3 of 34 films with an ending or moved ions that keep their phase. The largest gain was 0.09 J/m², or 8% of their mean surface energy. The records give the forms so found, but a film with no such start may have missed as much."], "members": [{"member": "n = 2", "r²SCAN+rVV10": -0.01}, {"member": "n = 3", "note": "Some of its molecules are on no cation, and its levels depend on how those are turned, so they aren't compared.", "r²SCAN+rVV10": 0.32}]}]}